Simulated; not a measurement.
{"formula": "Sr2MnPt3Sb4", "space_group": "P-4m2", "property": "Mössbauer parameters", "of": {"nucleus": "121Sb"}, "method": {"name": "r²SCAN", "program": "dft", "known_error": "In our tests its isomer shifts missed 16 measured ones by 0.5 mm/s on average, and its quadrupole couplings missed 83 measured ones of various elements, three of them Sb's, by 10% in the median."}, "notes": ["The parameters are for atoms at rest. Velocities are for the γ ray of 37.13 keV. The coupling is eQVzz, for the ground level's tabulated quadrupole moment Q of −543 mb (Stone, IAEA, INDC(NDS)-0833, 2021). A site's number counts its element's sites in the structure's order.", "The hyperfine field rests on the calculated magnetic order, leaves out its orbital and dipolar parts, and isn't given as a value. At Sb in Pd₂MnSb it was 15% too large (Phys. Rev. C 13, OSTI 7362589).", "The isomer shift is against InSb, from the density at the nucleus by a straight line that is fitted to the measured shifts of 16 sites. In our tests that line put InSb itself at +0.47 mm/s, and not at zero. How well it ranks similar crystals hasn't been tested.", "Spin–orbit coupling is left out, which can move the gradients at and beside Pt and Sb. In our tests it moved some heavy elements' by next to nothing, and Bi's in Bi₂Se₃ by over half.", "The gradients are those of the magnetic state, whose order, uneven filling of the orbitals or slight distortion can give a site a gradient or an asymmetry that the structure's symmetry forbids.", "The remaining notes are on the crystal's structure and ground state.", "r²SCAN can give a metal moments that are too large, or that the real one lacks, and can choose the wrong order."], "values": {"sites": {"Sb1": {"isomer_shift_mm_per_s": -0.33, "quadrupole_coupling_mm_per_s": 7.19, "Vzz_1e21_V_per_m2": -16.4, "asymmetry": 0, "Vzz_axis": "along c", "contact_hyperfine_field_T": null}, "Sb2": {"isomer_shift_mm_per_s": -0.37, "quadrupole_coupling_mm_per_s": 7.27, "Vzz_1e21_V_per_m2": -16.6, "asymmetry": 0, "Vzz_axis": "along c", "contact_hyperfine_field_T": null}, "Sb3": {"isomer_shift_mm_per_s": 1.75, "quadrupole_coupling_mm_per_s": 4.78, "Vzz_1e21_V_per_m2": -10.9, "asymmetry": 0.46, "Vzz_axis": "at right angles to c", "contact_hyperfine_field_T": null}}, "mean_isomer_shift_mm_per_s": 0.7}, "structure": {"cell": {"a": 4.632, "c": 11.015}, "sites": [["Sr", "2g", 0, 0.5, 0.2485], ["Mn", "1a", 0, 0, 0], ["Pt", "1b", 0.5, 0.5, 0], ["Pt", "2g", 0, 0.5, 0.6237], ["Sb", "1c", 0.5, 0.5, 0.5], ["Sb", "1d", 0, 0, 0.5], ["Sb", "2g", 0, 0.5, 0.866]], "relaxed_in": "r²SCAN", "starting_structure": "a calculated one from the Alexandria database"}, "ground_state": {"method": "r²SCAN", "program": "dft", "energy_above_hull_meV_per_atom": 57, "magnetic_order": "ferromagnetic"}, "notes_on_the_results": {"notes": ["At Sb1 the calculation gives a contact hyperfine field of +15.5 T, counted as positive along the crystal's net spin moment.", "At Sb2 the calculation gives a contact hyperfine field of +7.2 T, counted as positive along the crystal's net spin moment.", "At Sb3 the calculation gives a contact hyperfine field of +3.4 T, counted as positive along the crystal's net spin moment.", "By Löwdin's projections, Sb1's valence shell holds 1.63 s and 3.33 p electrons, of which the p orbital along the axis of Vzz holds 1.25 electrons, and the two across it 1.04 each on average; Sb2's valence shell holds 1.63 s and 3.33 p electrons, of which the p orbital along the axis of Vzz holds 1.25 electrons, and the two across it 1.04 each on average; Sb3's valence shell holds 1.55 s and 3.81 p electrons, of which the p orbital along the axis of Vzz holds 1.35 electrons, and the two across it 1.23 each on average. These counts move charge from anions to cations, so they compare only between sites with like neighbours, and to about 0.03 electron. In our tests such counts followed large changes of a gradient, but not always those of about 10%. In a few test crystals an s electron was worth about −19 mm/s of shift, and a p electron +1."]}, "run_times": {"this_property": ["r²SCAN single point with electric field gradients, 2 runs (10 atoms, spin-polarised): 71 s (784 k-points) and 2.2 min (1,620 k-points) on 16 vCPUs (AMD EPYC).", "r²SCAN single point (10 atoms, 512 k-points, spin-polarised): 57 s on 16 vCPUs (AMD EPYC).", "Together these used 70 vCPU-minutes."]}}